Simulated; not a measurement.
{"formula": "Cs2CoRhS4", "space_group": "Fddd", "property": "orbital make-up of the electronic states", "method": {"name": "r²SCAN+rVV10, with Löwdin's projections of the states", "program": "our DFT code", "known_error": "In our tests on 61 crystals, our DFT code and VASP agreed within 0.05 eV on a centre and 1 point on a share nine times in ten, but another choice of orbitals often changes a share by 10 to 60% of itself, and typically moves a centre by 0.1 eV, or by 0.3 for an early metal's d and 0.7 for a metal's p."}, "notes": ["Our DFT code projects the states on free atoms' orbitals, made orthogonal by Löwdin's method, and our own script averages over energy, so counts and shares are approximate.", "A shell's centre is the mean energy of the middle 80% of its filled states, over all its element's atoms, and its marks are the means around their 10% and 90% points. Its count includes its share of the bonds, so a formally empty shell has one too.", "Energies are from the valence-band top, and states are counted down to −12 eV, or −17 for Cs 5p and S 3p. A shell may have gaps between its marks, so its centre is a mean and needn't be a level. Weight in a distant band can pull a mark far out, and the centre too.", "The shares of the highest filled and the lowest empty state are means over any states that are degenerate with them. Those within 0.3 eV can differ, since a flatter band nearby can outweigh that state.", "The rest of the states lies in shells that aren't named, such as most elements' outer s, or in no orbital, as between the atoms. Most metals' empty p shells aren't projected on, so their neighbours' counts and shares take in part of that weight.", "The empty d shell of Cs isn't projected on, so the other atoms' shares take in part of that weight.", "These states are calculated without spin–orbit coupling, which would split Cs 5p.", "The remaining notes are on the crystal's structure and ground state.", "r²SCAN's large moments can open a gap in a chalcogenide or pnictide of Fe, Co or Ni that is really a metal, as FeSe is, though a real gap may also be over twice as wide.", "r²SCAN+rVV10 can choose the wrong magnetic order, or give one to a crystal that really has none."], "structure": {"origin_choice": 2, "cell": {"a": 5.513, "b": 13.747, "c": 23.647}, "sites": [["Cs", "16g", 0.125, 0.125, 0.4462], ["Co", "8a", 0.125, 0.125, 0.125], ["Rh", "8b", 0.125, 0.125, 0.625], ["S", "32h", 0.1168, 0.2851, 0.3227]], "relaxed_in": "r²SCAN+rVV10", "starting_structure": "a calculated one from the Alexandria database"}, "values": {"filled_shells": {"Cs 5p": {"electrons_per_atom": 6.0, "centre_eV": -8.72, "lower_mark_eV": -8.9, "upper_mark_eV": -8.2}, "Co 3d": {"electrons_per_atom": 7.4, "centre_eV": -3.45, "lower_mark_eV": -5.1, "upper_mark_eV": -0.9}, "Rh 4d": {"electrons_per_atom": 7.8, "centre_eV": -3.7, "lower_mark_eV": -5.4, "upper_mark_eV": -0.7}, "S 3p": {"electrons_per_atom": 4.7, "centre_eV": -3.39, "lower_mark_eV": -5.3, "upper_mark_eV": -0.8}}, "shares_within_0.3_eV_of_the_valence_band_top_percent": {"S 3p": 58, "Rh 4d": 19, "Co 3d": 19, "the rest": 4}, "shares_within_0.3_eV_of_the_conduction_band_bottom_percent": {"S 3p": 38, "Co 3d": 33, "Rh 4d": 21, "the rest": 8}, "shares_of_the_highest_filled_state_percent": {"S 3p": 59, "Rh 4d": 21, "Co 3d": 17, "the rest": 3}, "shares_of_the_lowest_empty_state_percent": {"Co 3d": 42, "S 3p": 30, "Rh 4d": 16, "the rest": 12}}, "ground_state": {"method": "r²SCAN+rVV10", "program": "our DFT code", "energy_above_hull_meV_per_atom": 95, "magnetic_order": "antiferromagnetic"}, "notes_on_the_results": {"notes": ["The highest energy at which Cs 5p holds most of the states is −8.43 eV, and the next band begins 2.10 eV above that."]}, "run_times": {"this_property": ["Our DFT code, r²SCAN+rVV10 single point with density of states (32 atoms, 108 k-points, 484-point k-mesh for the density of states, spin-polarised): 19 min on 16 vCPUs (Intel Xeon)."]}}